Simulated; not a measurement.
{"formula": "CaGa2S4", "space_group": "Fddd", "property": "point defect", "of": {"defect": "interstitial Ga"}, "method": {"name": "HSE06 supercell at one k-point, with the atoms held where r²SCAN left them after a search in PBEsol, and corrected for its size", "program": "VASP 6.6.1, with our DFT code for the band gap and the permittivities, and pydefect 0.10.1 for the correction"}, "notes": ["Charges from +3 to −1 were calculated, in a supercell of 56 atoms whose images lie 11.8 Å apart. There, at one mean-value k-point, away from Γ, VASP relaxed twelve defect structures with PBEsol, and then, with r²SCAN, the best at each charge that the defect held. A relaxation stops, often at its first step in the second functional, once it is predicted to gain under 4 meV more in the first or 8 meV in the second, and that gain is counted. One that runs out of steps may have up to 50 meV left. The size correction (after Kumagai and Oba) uses a static permittivity of 8.9 to 11.3 by axis.", "Only its likeliest places were calculated, so a lower one may have been missed. Only the nearest neighbours are listed, so longer bonds may be left out.", "The remaining notes are on the crystal's structure and ground state.", "The gap in r²SCAN is typically 20 to 30% too narrow, by our tests."], "caution": "Some of these results are doubtful; see the notes after them.", "structure": {"origin_choice": 2, "cell": {"a": 12.15, "b": 20.129, "c": 20.23}, "sites": [["Ca", "8a", 0.125, 0.125, 0.125], ["Ca", "8b", 0.125, 0.125, 0.625], ["Ca", "16g", 0.125, 0.125, 0.3728], ["Ga", "32h", 0.0861, 0.3043, 0.2498], ["Ga", "32h", 0.1243, 0.2617, 0.7507], ["S", "32h", 0.0008, 0.3439, 0.4986], ["S", "32h", 0.0015, 0.2502, 0.6653], ["S", "32h", 0.0014, 0.0002, 0.9147], ["S", "32h", 0.0158, 0.0814, 0.7512]], "relaxed_in": "r²SCAN", "starting_structure": "a calculated one from the Materials Project"}, "values": {"host_band_gap_eV": 3.95, "stable_charges": [3, 1, -1], "transition_levels": [{"charges": "+3/+1", "above_valence_band_eV": 0.85, "below_conduction_band_eV": 3.1}, {"charges": "+1/-1", "above_valence_band_eV": 3.05, "below_conduction_band_eV": 0.9}]}, "ground_state": {"method": "r²SCAN", "program": "our DFT code", "energy_above_hull_meV_per_atom": 0, "magnetic_order": "none"}, "notes_on_the_results": {"notes": ["VASP then ran HSE06 on five of the defect's structures and on the perfect cell, with the atoms held. Those are the states that were stable in r²SCAN or might become so, and the hybrid hasn't tested any other charge. The valence-band top is the perfect cell's highest level, moved by r²SCAN's step from its k-point to the true top, and the gap of 4.0 eV is HSE06's by our DFT code.", "As the Fermi level rises through the gap, the defect's charge goes from +3 to +1, then −1. (+3/+1) lies 0.85 eV above the valence-band top and 3.10 eV below the conduction-band bottom. It takes more than one electron at once (negative U), and there the charge +2 lies 0.29 eV higher. (+1/−1) lies 3.05 eV above the valence-band top and 0.90 eV below the conduction-band bottom. It takes more than one electron at once (negative U), and there the charge 0 lies 0.37 eV higher.", "Counting from the valence-band top, the study from r²SCAN's energies, in the same gap, has (+3/+1) at 0.79 eV; (+1/−1) at 2.96 eV.", "At a charge of +3, it has 4 S at 2.30 Å, and 2 S atoms have moved 0.8 Å towards it. At a charge of +1, it has 4 S at 2.70 to 2.94 Å, 4 Ga at 3.22 to 3.27 Å and 2 Ca at 3.25 Å. At a charge of −1, it has 1 Ga at 2.39 Å, 2 S at 2.47 to 2.75 Å and 1 Ca at 3.01 Å, and one S atom has moved 0.7 Å away from it.", "HSE06 often makes so wide a gap too narrow, by a few tenths of an eV or, in the widest, by over 2 eV, so levels may lie further from one edge or both than is given, and one just inside the true gap may be missed."], "on_the_method": {"known_error": "This sort of defect wasn't checked systematically, but donors' levels deeper than 0.1 eV were 0.3 eV from measured ones on average, and anion vacancies' 0.5 eV."}}, "run_times": {"this_property": ["Our DFT code, r²SCAN single point (56 atoms, 2×2×2 k-mesh): 32 s on 4 vCPUs (AMD EPYC).", "Our DFT code, HSE06 single point with band energies (56 atoms, 4 k-points, bands at 4 k-points): 9.2 min on 32 vCPUs (AMD EPYC).", "Our DFT code, r²SCAN single point with band energies (56 atoms, 3×3×3 k-mesh, bands at 4 k-points): 23 s on 16 vCPUs (AMD EPYC).", "Our DFT code, r²SCAN DFPT Γ-point phonons, permittivity and Born charges with their ground state (56 atoms, 2×2×2 k-mesh, further k-points of its own for the field's response): 4.0 min on 16 vCPUs (AMD EPYC).", "pydefect, finite-size charge corrections, 18 runs: 2 to 3 s each on 4 vCPUs, summing to 43 s.", "Its runs, timed or not, include those on the perfect crystal, and the semilocal search for the defect's structures."]}}